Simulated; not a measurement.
{"formula": "Ba2LaAlTe5", "space_group": "Cmc2_1", "property": "surface energy and band edges", "of": {"face": "(0 1 0)", "termination": "Te, with Te at 0.75 Å beneath it as cut"}, "method": {"name": "r²SCAN+rVV10 on a slab, with HSE06 for the band edges that are marked so", "program": "dft", "known_error": "In our tests on ten faces, ionisation energies were on average 0.4 eV off in HSE06 and 0.8 in r²SCAN, and up to 1.1 and 1.7 too low (MgO), and seven faces' affinities 0.3 and 0.4 eV off on average, and up to 0.9 and 1.2; the surface energy is untested."}, "notes": ["The band edges are the crystal's own, and leave out the face's states in the gap.", "The cut isn't flat, but goes round some atoms.", "The slab is bare and stoichiometric. A learned potential (PET-OMat) chose its cut and starting positions, from which r²SCAN+rVV10 relaxed it, with its middle held. A reconstruction may have been missed.", "The remaining notes are on the crystal's structure and ground state.", "The gap in r²SCAN+rVV10 is typically 20 to 30% too narrow, by our tests.", "With spin–orbit coupling a gap in r²SCAN+rVV10 is usually too narrow, so it needn't be nearer the real one than the gap without."], "values": {"surface_energy_J_per_m2": 0.47, "ionisation_energy_eV": 5.86, "electron_affinity_eV": 4.53, "ionisation_energy_hse06_eV": 6.06, "electron_affinity_hse06_eV": 4.41, "gap_at_face_eV": 0.67, "filled_surface_states_above_valence_top_eV": 0.66, "tensile_surface_stress_averaged_over_directions_N_per_m": -0.2, "outer_atoms_move_out_from_slab_middle_A": {"Te": -0.04}}, "structure": {"cell": {"a": 4.556, "b": 20.293, "c": 14.33}, "sites": [["Ba", "4a", 0, 0.1202, 0], ["Ba", "4a", 0, 0.1218, 0.3522], ["La", "4a", 0, 0.2001, 0.6579], ["Al", "4a", 0, 0.442, 0.268], ["Te", "4a", 0, 0.0348, 0.6665], ["Te", "4a", 0, 0.299, 0.0056], ["Te", "4a", 0, 0.3159, 0.3202], ["Te", "4a", 0, 0.3533, 0.6757], ["Te", "4a", 0, 0.4977, 0.9256]], "relaxed_in": "r²SCAN+rVV10", "starting_structure": "a calculated one from the Alexandria database", "slab": {"atoms": 54, "thickness_A": 30.4, "surface_cell": {"a": 4.56, "b": 14.33, "gamma": 90.0}}}, "ground_state": {"method": "r²SCAN+rVV10", "program": "dft", "energy_above_hull_meV_per_atom": 14, "magnetic_order": "none"}, "notes_on_the_results": {"notes": ["The cut breaks 9.2 Ba–Te (3.49 to 3.95 Å) bonds per nm², besides 3.1 Ba–Te (4.15 Å) contacts, for the two new faces together.", "The values leave out spin–orbit coupling, which takes the crystal's gap from 1.33 to 1.13 eV, and can move both band edges.", "Another cut of this face gives 0.49 J/m²."]}, "run_times": {"this_property": ["The learned potential PET-OMat, first guess at the structure, which DFT may not use (18 atoms): 8 s on 4 vCPUs (Intel Xeon).", "The learned potential PET-OMat, screening and relaxations of candidate slabs, 4 runs (at most 128 atoms): from 52 s (1 face) to 6.1 min (14 faces) on 16 vCPUs, summing to 11 min.", "r²SCAN+rVV10 relaxation in a fixed cell, 8 runs (cell with vacuum): from 57 s (36 atoms, 8 k-points, 6 steps) to 4.7 min (144 atoms, 2 k-points, 7 steps) on 16 vCPUs, summing to 17 min.", "r²SCAN+rVV10 single point, 26 runs: from 9 s (18 atoms, 22 k-points) to 8.3 min (72 atoms, 36 k-points, cell with vacuum) on 16 vCPUs (AMD EPYC), summing to 38 min.", "r²SCAN+rVV10 single point, 2 runs (18 atoms): 32 s (20 k-points) and 42 s (30 k-points) on 4 vCPUs.", "r²SCAN+rVV10 single point with band energies, 4 runs (cell with vacuum): from 2.6 min (54 atoms, 14 k-points, bands at 18 k-points) to 10 min (144 atoms, 2 k-points, bands at 9 k-points) on 16 vCPUs (AMD EPYC), summing to 26 min.", "r²SCAN+rVV10 single point with band energies, 2 runs (18 atoms, bands at 1 k-point): 21 s (10 k-points) and 27 s (24 k-points) on 4 vCPUs.", "HSE06 single point (18 atoms, 24 k-points): 40 s on 32 vCPUs (AMD EPYC).", "HSE06 single point, 4 runs (cell with vacuum): from 2.7 min to 3.3 min (both of those: 90 atoms, 1 k-point) on 16 vCPUs (AMD EPYC), summing to 12 min.", "Together these used 28 vCPU-hours.", "These runs were for 8 cuts of its faces together."]}}